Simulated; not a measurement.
{"formula": "BaCoIn6", "space_group": "P4/mmm", "property": "Bader charges", "method": {"name": "r²SCAN, with Bader's analysis of the density", "program": "our DFT code", "known_error": "In our tests on over 100 crystals, our DFT code's and VASP's mean charges of an element differed by 0.01 e in the median, and by about 0.3 e at most, in perchlorates, where our DFT code's match a calculation with all the electrons."}, "notes": ["Sites are numbered by element in the order of the structure's list, and are given only where an element's atoms differ by 0.05 e or more.", "A Bader charge is not an oxidation state: in a salt it's usually smaller, and in an alloy it also counts how the atoms share the space.", "Our own script averages the atoms' charges, and gives any maximum of the density on a bond between two like atoms of a non-metal or metalloid to those atoms.", "Electrons between the atoms, as in an electride, count as an atom's unless the density has a maximum there.", "The remaining notes are on the crystal's structure and ground state.", "r²SCAN puts the magnetic metals Cr, Fe and Co too low in energy beside many of their compounds, so one that has been made can seem unstable, most of all where that element is among its competing phases."], "caution": "The crystal's structure or ground state is in some doubt; see the notes after the results.", "structure": {"cell": {"a": 4.811, "c": 9.082}, "sites": [["Ba", "1a", 0, 0, 0], ["Co", "1b", 0, 0, 0.5], ["In", "2h", 0.5, 0.5, 0.1536], ["In", "4i", 0, 0.5, 0.3391]], "relaxed_in": "r²SCAN", "starting_structure": "a guess, made by putting other elements into a known structure and scaling its cell"}, "values": {"mean_charges_e": {"Ba": 1.21, "Co": -0.27, "In": -0.16}, "charges_of_unlike_sites_e": {"In1": -0.44, "In2": -0.01}, "mean_basin_volumes_Å3": {"Ba": 29.1, "Co": 17.9, "In": 27.2}}, "ground_state": {"method": "r²SCAN", "program": "our DFT code", "energy_above_hull_meV_per_atom": 63, "magnetic_order": "antiferromagnetic"}, "notes_on_the_results": {"notes": ["The remaining notes are on the crystal's structure and ground state.", "Only some starts reach its moments, and DFT often gives such a metal moments that the real one lacks, so this one's may not be real."]}, "run_times": {"this_property": ["Our DFT code, r²SCAN single point with Bader charges (16 atoms, 200 k-points, spin-polarised): 29 s on 16 vCPUs (AMD EPYC)."]}}